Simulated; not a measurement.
{"formula": "Al2SbP", "space_group": "I-42d", "property": "Seebeck coefficient against doping and temperature", "of": {"carriers": "holes"}, "method": {"name": "Boltzmann equation at a constant relaxation time, on HSE06's bands with spin–orbit coupling, as our own script fitted them to its levels and r²SCAN's", "program": "The DFT code and BoltzTraP2 26.3.1"}, "notes": ["BoltzTraP2 interpolated the bands from 225 k-points that symmetry leaves distinct, and misses further points near the edges by about 1 meV.", "Each mass is that of one parabolic band with as many holes and the same conductivity or Seebeck coefficient.", "The values without an axis are for grains of all orientations side by side.", "While one sign of carrier conducts, the coefficient depends on how the relaxation time changes with energy, and not on its length. The second set of values has scattering in proportion to the density of states, which in doped crystals missed measurements by more, nearly always falling short, and sometimes had the wrong sign.", "Doping only moves the Fermi level in the static crystal's bands, which is crude at 10²¹ per cm³. Phonon drag and polarons are left out, and whether the crystal can be so doped or so heated isn't calculated.", "The remaining notes are on the crystal's structure and ground state.", "The gap in r²SCAN+rVV10 is typically 20 to 30% too narrow, by our tests."], "caution": "Some of these results are doubtful; see the notes after them.", "values": {"net_doping_per_cm3": [1e+18, 1e+19, 1e+20, 1e+21], "seebeck_coefficient_microvolt_per_K": {"300 K": [457, 274, 142, 55], "600 K": [614, 419, 240, 102], "900 K": [692, 494, 303, 138]}, "seebeck_coefficient_with_scattering_by_density_of_states_microvolt_per_K": {"300 K": [336, 157, 57, 26], "600 K": [481, 288, 131, 49], "900 K": [570, 374, 194, 72]}, "seebeck_coefficient_by_axis_microvolt_per_K": {"a": {"300 K": [472, 286, 145, 54], "600 K": [619, 423, 241, 100], "900 K": [692, 494, 302, 136]}, "c": {"300 K": [437, 256, 137, 56], "600 K": [607, 412, 238, 104], "900 K": [691, 494, 304, 142]}}, "conductivity_over_relaxation_time_1e18_per_ohm_m_s": {"300 K": [0.046, 0.44, 3.9, 36], "600 K": [0.039, 0.39, 3.8, 34], "900 K": [0.036, 0.36, 3.6, 33]}, "conductivity_over_relaxation_time_by_axis_1e18_per_ohm_m_s": {"a": {"300 K": [0.04, 0.39, 3.7, 33], "600 K": [0.036, 0.36, 3.5, 32], "900 K": [0.034, 0.34, 3.3, 30]}, "c": {"300 K": [0.06, 0.55, 4.4, 40], "600 K": [0.045, 0.45, 4.2, 39], "900 K": [0.041, 0.41, 4.0, 37]}}, "undoped_seebeck_coefficient_microvolt_per_K": {"900 K": -339}, "undoped_seebeck_coefficient_with_scattering_by_density_of_states_microvolt_per_K": {"900 K": -576}, "undoped_seebeck_coefficient_by_axis_microvolt_per_K": {"a": {"900 K": -441}, "c": {"900 K": -86}}, "undoped_conductivity_over_relaxation_time_1e18_per_ohm_m_s": {"900 K": 0.0002}, "undoped_conductivity_over_relaxation_time_by_axis_1e18_per_ohm_m_s": {"a": {"900 K": 0.00021}, "c": {"900 K": 0.00017}}, "undoped_carriers_of_each_sign_per_cm3": {"900 K": 1900000000000000.0}, "fermi_level_below_the_valence_band_top_eV": {"300 K": [-0.06, 0.0, 0.09, 0.27], "600 K": [-0.21, -0.09, 0.05, 0.26], "900 K": [-0.38, -0.2, -0.01, 0.23]}, "conductivity_mass_in_electron_masses": {"300 K": [0.61, 0.64, 0.72, 0.79], "600 K": [0.72, 0.72, 0.75, 0.82], "900 K": [0.78, 0.78, 0.79, 0.86]}, "seebeck_mass_in_electron_masses": {"300 K": [0.75, 0.82, 1.2, 1.9], "600 K": [1.3, 1.3, 1.5, 1.8], "900 K": [1.5, 1.6, 1.6, 1.8]}, "highest_power_factor_over_relaxation_time_1e10_W_per_m_K2_s": {"300 K": 11, "600 K": 36, "900 K": 62}, "doping_at_that_power_factor_per_cm3": {"300 K": 7e+20, "600 K": 8e+20, "900 K": 1e+21}, "seebeck_coefficient_at_that_power_factor_microvolt_per_K": {"300 K": 68, "600 K": 111, "900 K": 138}, "with_a_coefficient_of_at_least_100_microvolt_per_K": {"highest_power_factor_over_relaxation_time_1e10_W_per_m_K2_s": {"300 K": 10}, "doping_at_that_power_factor_per_cm3": {"300 K": 3e+20}, "seebeck_coefficient_at_that_power_factor_microvolt_per_K": {"300 K": 101}}, "gap_of_these_bands_eV": 1.7}, "structure": {"cell": {"a": 5.814, "c": 11.541}, "sites": [["Al", "8d", 0.2879, 0.25, 0.125], ["Sb", "4a", 0, 0, 0], ["P", "4b", 0, 0, 0.5]], "relaxed_in": "r²SCAN+rVV10", "starting_structure": "a calculated one from the Alexandria database"}, "ground_state": {"method": "r²SCAN+rVV10", "program": "dft", "energy_above_hull_meV_per_atom": 36, "magnetic_order": "none"}, "notes_on_the_results": {"notes": ["The bands are r²SCAN's, corrected by a fit to HSE06's own levels at 56 k-points. Near the edges the fit misses a point that is left out of it by about 1 meV, on average.", "The bands have a gap of 1.70 eV, against a gap of 1.42 eV in r²SCAN with spin–orbit coupling.", "Within 0.3 eV of their top, the valence bands have maxima at Γ (one valley) and at Γ (one valley, 0.10 eV lower).", "The undoped values hang on the gap, and the coefficient above all on the assumption that electrons and holes have the same relaxation time. At 900 K they hold only for a perfect crystal, since a real one's defects can outnumber so few carriers. At 900 K the coefficient can be tens of μV/K off, since the sums count no state over 18 kT from the Fermi level. At 300 and 600 K the gap is too wide for the sums to give them.", "The highest power factor is sought among the dopings of 10¹⁷ to 10²¹ per cm³ that give the coefficient the carriers' own sign, and leave the Fermi level within 0.5 eV of the gap. At 900 K it is still rising at one of those limits. At 300 K its coefficient is under 100 μV/K in size, so the carriers' own conduction of heat would leave a poor thermoelectric."], "on_the_method": {"known_error": "In our only tests with gaps over 1 eV in r²SCAN, on three oxides and TiCoSb, whose gaps reach 2.2 eV, it fell short of all 14 measured coefficients, typically by a third."}}, "run_times": {"this_property": ["r²SCAN single point, 2 runs (8 atoms): 5 s (75 k-points) and 5 s (200 k-points) on 4 vCPUs.", "r²SCAN single point with band energies, 3 runs (8 atoms, 75 k-points): from 6 s (bands at 49 k-points) to 12 s (bands at 6 k-points) on 4 vCPUs, summing to 25 s.", "r²SCAN+SOC single point with band energies, 3 runs (8 atoms, 75 k-points): from 11 s (bands at 27 k-points) to 29 s (bands at 117 k-points) on 16 vCPUs (AMD EPYC), summing to 57 s.", "r²SCAN+SOC single point with band energies, 3 runs (8 atoms, 75 k-points): from 7 s (bands at 6 k-points) to 13 s (bands at 4 k-points) on 4 vCPUs, summing to 30 s.", "Gaussian-process model of a hybrid's correction to the bands, 3 runs: 2 s each on 4 vCPUs (AMD EPYC), summing to 6 s.", "HSE06+SOC single point with band energies, 2 runs (8 atoms, 32 k-points, light settings): 79 s (bands at 20 k-points) and 2.0 min (bands at 28 k-points) on 16 vCPUs (AMD EPYC).", "BoltzTraP2, band interpolation and Boltzmann transport (8 atoms, 20 bands, 225 irreducible k-points): 12 s on 4 vCPUs (AMD EPYC).", "BoltzTraP2, band interpolation and search for valleys (8 atoms, 20 bands, 225 irreducible k-points): 9 s on 4 vCPUs (AMD EPYC).", "Together these used 74 vCPU-minutes."]}}